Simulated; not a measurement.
{"material": "α-In₂Se₃-type Ga₂Te₃ (fourfold side down) on α-In₂Se₃-type Ga₂Te₃ (fourfold side up), antiparallel", "series": ["One layer on α-In₂Se₃-type Ga₂Te₃ (fourfold side up), antiparallel, on a common lattice: the upper layer changes", "α-In₂Se₃-type Ga₂Te₃ (fourfold side down) on one layer, antiparallel, on a common lattice: the lower layer changes", "Bilayers of one compound, of α-In₂Se₃'s type, in which one layer is the mirror image of the other: the compound changes"], "method": "Plane-wave PAW DFT in VASP, with static nuclei and a dipole correction, for a free-standing stack. It's relaxed in r²SCAN+rVV10 at 480 eV and 9×9 k-points, and again in each of rev-vdW-DF2, optB86b-vdW and LDA, on that method's own lattice. The lattice is the lone layer's. HSE06-D3(BJ) gives single points on the r²SCAN+rVV10 structures, at 350 eV and 6×6 k-points. Levels are generalised Kohn–Sham ones, on the mesh and the lines of symmetry, or for HSE06 on its mesh and at the main method's edges and valleys. Spin–orbit coupling is left out unless it's named, and starts with spin were tried in r²SCAN+rVV10. Each layer's type of structure is assumed, and it may never have been made in that form. The whole upper layer is shifted along the cell's long diagonal, and at each shift only its mean place in the plane is held. Each stacking keeps its symmetry, which in the hollows is threefold. Barriers and stresses are read from a Fourier series through those energies and slopes. Real bilayers switch by moving their walls, so the barrier gives no coercive field. Where a gap is closed, or so small that the smearing lets charge cross it, those k-points are too few. So unless a doubt says otherwise, the levels there, and any step and moved electrons, are from single points with 30×30 k-points and a smearing of 0.01 eV. Two hollows whose steps are subtracted share those settings. A stacking's energy is also from those points if both it and the first hollow have one. The structures, modes, binding energies, sliding curves and barriers keep the usual settings. The FFT grids are set by hand, so that compared runs share them, and VASP warns wherever one is under its accurate size.", "definitions": "In the eclipsed stacking the facing anions lie over each other, and the hollow ones are a third and two thirds of the cell's long diagonal from it. A stacking's letters are its planes' sites from the bottom, with capitals for the anions and a space between layers. Two layers are parallel if the sites run the same way from the first plane of each to its second. The binding energy is against the layers alone on the same lattice, per area of one interface, and a spacing is between the facing planes of atoms. The potential's step is the electrostatic potential in the vacuum above less that below, and so is positive where the dipole points up. An electron's vacuum level is that much higher below than above. The polarisation is the dipole per area, which is ε₀ times the step. The moved electrons are those that cross the middle of a gap as the layers are put together.", "known_errors": ["Against measurements, r²SCAN+rVV10's mean absolute error, as a share of their mean, is 16% for the steps of BN's and four dichalcogenides' parallel stacks of 2 to 6 layers (chiefly Wang et al., arXiv:2108.07659, and Cao et al., arXiv:2407.20303; 14 values, mostly too low; 18% in changes between like cases, with 13 of 16 the right way; mark met); 2.8% for a BN bilayer's steps up to 1.7 GPa (arXiv:2609.30491; 5 values, mostly too high; 13% in changes between like cases, with 10 of 10 the right way; mark met); 6% for the splittings at K between the layers of WSe₂ (2 values; 36% in changes between like cases, with 1 of 1 the right way; mark met); 7% for bilayers' shear modes (10 values, mostly too low; 29% in changes between like cases, with 4 of 4 the right way; mark met); 6% for their breathing modes (7 values, mostly too low; 48% in changes between like cases, with 5 of 5 the right way; mark met); 51% for a shear wall's width in WS₂ (Weston et al., arXiv:1911.12664, who don't define it; 1 value, too high; mark missed); 0.3% for hexagonal layers' lattice constants, against their bulk crystals' (11 values, mostly too high; 2.2% in changes between like cases, with 53 of 53 the right way; mark met); 1.6% for the distances between layers' middles, against their bulk crystals' (13 values, mostly too high; 3.4% in changes between like cases, with 67 of 67 the right way; mark met). The marks are our own, and were set beforehand.", "Barriers and binding energies weren't checked against measurements. In an early sample of these bilayers, the bridge's energy differs from the RPA's by 6% (40 cases, and 30% at worst) in r²SCAN+rVV10, and by 77% (40 cases, mostly above, and 124% at worst) in HSE06-D3(BJ). Neither the RPA nor HSE06-D3(BJ) has its own spacings, on which that energy depends steeply.", "The LDA has no long-range dispersion. Its binding energies in an early sample of bilayers differ from r²SCAN+rVV10's by 34% (144 cases, mostly below, and 50% at worst).", "In an early sample, Quantum ESPRESSO differs from VASP by 7% (47 cases, mostly below, and at worst −9.9 against +1.9 mV) in the step, and 11% (56 cases, mostly below, and 18% at worst) in the bridge's energy. Each such percentage is the sum of the differences' sizes over the sum of the values'. A later case can differ by more than the sample's worst.", "A Janus layer's own step differs between the codes through Quantum ESPRESSO's potentials, which were made for PBE. In one MoSSe layer its step is 11% under VASP's with PseudoDojo's and 5% over with SG15's, while harder potentials move VASP's by under 2%.", "Band edges and gaps weren't checked against measurements. These methods' gaps, HSE06's included, are usually under a free layer's quasiparticle gap.", "Sliding needn't be the easiest way out of a hollow, since a layer of this type can also change into its β form. "], "doubts": ["Some of these results are doubtful; see the notes after them."], "layers_from_the_bottom": [{"layer": "α-In₂Se₃-type Ga₂Te₃ (fourfold side up)", "structure": "of α-In₂Se₃'s type", "r²SCAN+rVV10": {"own_lattice_constant_A": 4.093, "strain_percent": 0.0, "size_of_its_own_step_V": 0.88}}, {"layer": "α-In₂Se₃-type Ga₂Te₃ (fourfold side down)", "structure": "of α-In₂Se₃'s type", "r²SCAN+rVV10": {"own_lattice_constant_A": 4.093, "strain_percent": 0.0, "size_of_its_own_step_V": 0.88}}], "symmetry": "The two hollow stackings are each other's mirror images, with the same energy and opposite dipoles. So only the first is listed, and the bridge and the eclipsed stacking have no vertical dipole.", "lattice_constant_A": {"r²SCAN+rVV10": 4.093}, "sliding_between_the_hollows": {"change_in_the_step_from_the_first_to_the_second_mV": {"r²SCAN+rVV10": 75.2, "HSE06-D3(BJ)": 69.6}, "methods_agree_on_that_change's_sign": "too small to tell in some"}, "r²SCAN+rVV10_along_the_long_diagonal": {"energy_meV_per_cell": [88.36, 0.0, 16.44], "spacing_A": [4.322, 3.53, 3.678], "potential's_step_mV": [0.0, -37.6, 0.0]}, "r²SCAN+rVV10_structure_in_the_first_hollow": {"cell_A": [[3.5448, -2.0466, 0.0], [3.5448, 2.0466, 0.0], [0.0, 0.0, 31.0]], "fractional_positions": {"Te": "0.0000 0.0000 0.2209; 0.3333 0.3333 0.3208; 0.0000 0.0000 0.4431; 0.3333 0.3333 0.5569; 0.6667 0.6667 0.6792; 0.3333 0.3333 0.7791", "Ga": "0.6667 0.6667 0.2654; 0.3333 0.3333 0.4030; 0.6667 0.6667 0.5970; 0.0000 0.0000 0.7346"}}, "notes_on_the_results": {"doubts": ["In rev-vdW-DF2, rev-vdW-DF2 with spin–orbit coupling, optB86b-vdW and LDA the gap in the first hollow is under 0.15 eV, or closed (bands that overlap can show as a negative gap, or as a small positive one). So small a gap is rough, since the k-mesh and the smearing can move it by a few hundredths of an eV or more.", "A layer's own planes slip into another stacking at these shifts from the eclipsed one, with these energies a cell over the first hollow: in r²SCAN+rVV10 at 1.2 Å (−103 meV) and 3.0 Å (−196 meV); in rev-vdW-DF2 at 1.2 Å (−92 meV) and 3.0 Å (−170 meV); in optB86b-vdW at 1.2 Å (−79 meV) and 3.0 Å (−147 meV); in LDA at 1.2 Å (−34 meV), 2.9 Å (−59 meV) and 3.5 Å (−50 meV). Holding its mean place shears it, which can set that off. Those points are left out below, and where one lies between the hollows no barrier, stress or wall is given. In the hollows the layers may keep their form only by symmetry."]}, "run_times": ["r²SCAN+rVV10 relaxation in VASP, 3 runs (5 atoms): 165 to 634 s each on 8 vCPUs (Intel Xeon).", "r²SCAN+rVV10 relaxation in VASP, 22 runs (5 to 10 atoms): 333 to 2,274 s each on 16 vCPUs (AMD EPYC, Intel Xeon).", "r²SCAN+rVV10 single points in VASP, 2 runs (10 atoms): 721 to 1,591 s each on 32 vCPUs (AMD EPYC, Intel Xeon).", "r²SCAN+rVV10 single point and bands in VASP (10 atoms): 366 s on 32 vCPUs (AMD EPYC).", "r²SCAN+rVV10 single points in VASP (10 atoms): 1,212 s on 16 vCPUs (AMD EPYC).", "rev-vdW-DF2 relaxation in VASP, 6 runs (5 to 10 atoms): 84 to 1,320 s each on 8 vCPUs (AMD EPYC, Intel Xeon).", "rev-vdW-DF2 relaxation in VASP, 6 runs (10 atoms): 210 to 1,910 s each on 16 vCPUs (AMD EPYC, Intel Xeon).", "rev-vdW-DF2 single point and bands in VASP (10 atoms): 197 s on 16 vCPUs (Intel Xeon).", "rev-vdW-DF2 single point and bands with spin–orbit coupling in VASP, 2 runs (10 atoms): 790 to 1,261 s each on 32 vCPUs (AMD EPYC).", "rev-vdW-DF2 single point and bands in VASP (10 atoms): 620 s on 32 vCPUs (Intel Xeon).", "rev-vdW-DF2 single points in VASP (10 atoms): 789 s on 8 vCPUs (Intel Xeon).", "optB86b-vdW relaxation in VASP, 6 runs (5 to 10 atoms): 79 to 1,600 s each on 8 vCPUs (AMD EPYC, Intel Xeon).", "optB86b-vdW relaxation in VASP, 6 runs (10 atoms): 176 to 1,878 s each on 16 vCPUs (AMD EPYC, Intel Xeon).", "optB86b-vdW single point and bands in VASP (10 atoms): 198 s on 16 vCPUs (Intel Xeon).", "optB86b-vdW single point and bands in VASP (10 atoms): 165 s on 32 vCPUs (AMD EPYC).", "optB86b-vdW single points in VASP (10 atoms): 622 s on 8 vCPUs (AMD EPYC).", "LDA relaxation in VASP, 6 runs (5 to 10 atoms): 42 to 474 s each on 8 vCPUs (AMD EPYC).", "LDA relaxation in VASP, 5 runs (10 atoms): 235 to 1,821 s each on 16 vCPUs (AMD EPYC).", "LDA single point and bands in VASP (10 atoms): 150 s on 16 vCPUs (AMD EPYC).", "LDA single point and bands in VASP (10 atoms): 854 s on 32 vCPUs (Intel Xeon).", "LDA single points in VASP (10 atoms): 378 s on 8 vCPUs (Intel Xeon).", "HSE06-D3(BJ) single point in VASP, 3 runs (10 atoms): 671 to 1,383 s each on 32 vCPUs (AMD EPYC).", "r²SCAN+rVV10 single points with spin in VASP (10 atoms): 970 s on 16 vCPUs (AMD EPYC).", "r²SCAN+rVV10 single points of the layers, together and alone, in VASP (10 atoms): 279 s on 16 vCPUs (AMD EPYC)."]}